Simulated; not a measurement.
{"fragment": "chd", "formula": "C6H8", "covered_by": "acac*, 5 in the cell, or 3.1 a nm²", "abbreviations": {"acac": "acetylacetonate, C5H7O2", "chd": "1,3-cyclohexadiene, C6H8"}, "face": "Ir(111)", "about": "Part of a network of reactions for the thermal atomic layer deposition of Ir on itself. The slab was cut from the crystal at rev-vdW-DF2's lattice (a = 3.859 Å), and is 11.1 Å thick, with its lowest 67% of atoms held. In rev-vdW-DF2's tests of this slab with Cl, CO and an adatom, a finer k-mesh than the energies' moved an energy of adsorption by up to 0.02 eV (1.0%), a wider cell (where the site was the same) by 0.05 eV (2.3%), and more held layers by 0.06 eV (2.9%), where the percentages are of those energies' mean size.", "method": "Plane-wave PAW DFT in our DFT code. rev-vdW-DF2 made the structures and vibrations, from starts that learned potentials proposed, and r²SCAN+rVV10, optB88-vdW and RPBE are single points on those structures. optB88-vdW is close kin to rev-vdW-DF2, so their agreement shows little. RPBE has no dispersion, so it binds large fragments too weakly, to the slab and to each other. A star marks what is adsorbed. Energies are electronic, with no zero-point energy unless they say so. PET-MAD ran with D3 dispersion. The slab is Ir150, with its lowest 100 atoms held, in a cell of 1.61 nm² by 32.5 Å, with a dipole correction. Its k-mesh is 2×2 shifted for structures and 3×3 shifted for energies, which are extrapolated from a Gaussian smearing of 0.2 eV. Each energy had a search for lower electronic states. rev-vdW-DF2's also tested for a magnet, and the other methods have spin only where it found one. In a bond or a structure the slab's atoms are marked (s) and the layer's (l), and z is from the slab's highest atom under the layer alone. Atoms count as bonded within 1.22 times the sum of their covalent radii plus 0.1 Å, and hollows of different stacking aren't told apart. Wavenumbers are with the slab held still, so by the reduced mass the stretch of a bond to one of its atoms is too low, by up to about half where that atom is much the lighter. The layer is held still too, so the stretch of a heavy atom's bond to one of its light atoms can be several times too low. The layer's copies are spectators, and whatever the equation names is added to them. Every structure has that same count, which stay whole on the slab but are arranged anew, and its energy is taken against the layer alone, as its own search arranged it, which needn't be the lowest way. What is added can squeeze the spectators into the rest of a small cell, which can cost more than on a wide face at this coverage. Only a metal atom that is added, bare or in a complex, may bond to spectators, and not if one of its ligands is their like. Any other bond to one counts as another species, and so as another step. Whether such a layer would form, or last at a process's temperature, isn't tested here.", "the_layer_alone_in_rev-vdW-DF2": {"copies_by_their_bonds": {"C to 1 Ir; O to 1 Ir (×2)": 3, "C to 1 Ir (×2); O to 1 Ir (×2)": 2}}, "known_errors": ["Against 9 binding energies of H, O and small molecules on Ru, Rh and Ir, derived from measurements, the mean absolute error was 0.33 eV (29% of the mean size) in rev-vdW-DF2, 0.49 (43%) in r²SCAN+rVV10, 0.33 (29%) in optB88-vdW and 0.29 (25%) in RPBE. In rev-vdW-DF2, all of them were too strong. RPBE's error is mostly that of NH₃ and two alkanes, which it binds too weakly or not at all. In rev-vdW-DF2, 7 differences between them of over 0.2 eV (0.61 on average) were 25% off, and 100% had the right sign. So rev-vdW-DF2 missed our pass mark (0.2 eV and 25%, with differences under 50% off and 85% right in sign). Trends between faces are barely tested. No measured case had a halogen, a precursor or a large ligand, or was on Mo or a compound.", "That check is of clean faces. Among spectators only two values were checked, water's binding among O on Ru and CO's barrier to burning among O on Rh (with 0.44 of a layer, against the measured 0.5), and the mean absolute error was 0.18 eV (20% of the mean size) in rev-vdW-DF2, 0.33 (37%) in r²SCAN+rVV10, 0.18 (21%) in optB88-vdW and 0.27 (30%) in RPBE. These are too few for a pass.", "A lower arrangement may exist. A fragment that is no step's reactant has seldom had such a start.", "Of 161 random states and tops on covered faces, a search twice as long from another seed found one lower by over 0.1 eV for 29 (18%), by 1.12 eV at most, and only a higher one for 25. It found one for 1 of the 2 that had none.", "In 14 random cases with no spin in the narrower cells, VASP's r²SCAN+rVV10 gave the saddles' heights over their two ends within 0.008 eV of this program's on average (1.0% of their mean size), and 0.04 eV at worst."], "search": "The learned potential PET-MAD relaxed 73 starts, and then 32 changes to the lowest. Some were set aside, as two spectators came within bonding distance (9 starts); it broke up (4 starts); it bonded to a spectator (2 starts). Another learned potential relaxed the lowest again. DFT relaxed 4 of the proposed structures.", "reaction": "chd(g) → chd*", "its_energy_eV": {"covered": {"rev-vdW-DF2": -0.39, "r²SCAN+rVV10": -0.49, "optB88-vdW": -0.55, "RPBE": 0.37, "range": "0.92 eV, 204% of their mean size (0.16 eV without RPBE)", "signs": "differ, but only by RPBE's"}, "clean": {"rev-vdW-DF2": -2.53, "r²SCAN+rVV10": -2.96, "optB88-vdW": -2.38, "RPBE": -0.81}}, "rise_from_the_clean_face_eV": {"rev-vdW-DF2": 2.14, "r²SCAN+rVV10": 2.48, "optB88-vdW": 1.83, "RPBE": 1.18, "range": "1.30 eV, 68% of their mean size (0.65 eV without RPBE)", "signs": "agree"}, "in_rev-vdW-DF2": {"bonded": "it lies clear of the slab", "bonded_on_the_clean_face": "C to 1 Ir (×4)", "bonds_to_the_slab_Å": "none, and the nearest contact is 4.89 Å", "own_bonds_Å": {"C1–C3": 1.46, "C3–C5": 1.35, "C5–C7": 1.5, "C7–C10": 1.53, "C1–C13": 1.35, "C10–C13": 1.51}, "bader_charge_e": 0.01, "bader_charges_e": {"C1": -0.03, "C3": -0.03, "C5": -0.04, "C7": 0.04, "C10": 0.05, "C13": -0.04}, "work_function_eV": {"the_layer_alone": 3.24, "with_it": 3.3}, "wavenumbers_cm-1": "33 38 50 62 67 77 205 292 465 509 558 650 734 752 845 918 938 950 954 983 1006 1052 1134 1148 1165 1226 1312 1314 1359 1398 1412 1422 1576 1642 2863 2879 2966 2979 3057 3066 3078 3086", "to_the_nearest_spectators_Å": ["H8–H(l) 2.32", "H9–H(l) 2.44", "C1–H(l) 2.63"], "structure_Å": "C1 0.00 0.00 6.69; H2 -0.89 0.61 6.84; C3 -0.16 -1.36 6.18; H4 -1.17 -1.79 6.14; C5 0.90 -2.05 5.72; H6 0.78 -3.04 5.28; C7 2.26 -1.42 5.71; H8 2.41 -0.94 4.72; H9 3.05 -2.20 5.77; C10 2.44 -0.39 6.83; H11 2.60 -0.92 7.79; H12 3.34 0.21 6.66; C13 1.22 0.49 6.98; H14 1.34 1.49 7.39; H(l) 3.40 0.64 3.34; H(l) 3.86 -3.65 4.00; H(l) 0.50 0.44 4.15"}, "notes": ["Some of the clean face's values are from a cell of another width.", "chd* is bound differently on the clean face (C to 1 Ir (×4)), so the two faces' values are of unlike states."], "run_times": ["a search for a fragment's layers with the learned potential PET-MAD (276 atoms): 7,503 s on 16 vCPUs (AMD EPYC).", "anneals by molecular dynamics, and relaxations with a learned potential, and not DFT (220 atoms): 168 s on one shared H100.", "relaxations with a learned potential, and not DFT, 2 runs (220 to 234 atoms): 4 to 5 s each on one shared H100.", "rev-vdW-DF2 relaxation of a slab in our DFT code, 9 runs (220 to 234 atoms): 433 to 3,281 s each on 16 vCPUs (AMD EPYC, Intel Xeon).", "a run of our DFT code that needed more memory, 2 runs (220 to 234 atoms): 724 to 1,032 s each on 32 vCPUs (AMD EPYC).", "rev-vdW-DF2 single point on a slab in our DFT code, with a search for lower electronic states, 2 runs (220 to 234 atoms): 917 to 925 s each on 60 vCPUs (AMD EPYC, Intel Xeon).", "a search for a fragment's poses with the learned potential PET-MAD (164 atoms): 1,058 s on 16 vCPUs (AMD EPYC).", "a search for a fragment's poses among spectators with the learned potential PET-MAD (234 atoms): 2,579 s on 16 vCPUs (Intel Xeon).", "r²SCAN+rVV10 single point on a slab in our DFT code, with a search for lower electronic states, 2 runs (220 to 234 atoms): 615 to 690 s each on 32 vCPUs (AMD EPYC, Intel Xeon).", "optB88-vdW single point on a slab in our DFT code, with a search for lower electronic states, 2 runs (220 to 234 atoms): 167 to 180 s each on 32 vCPUs (AMD EPYC).", "RPBE single point on a slab in our DFT code, with a search for lower electronic states, 2 runs (220 to 234 atoms): 177 to 234 s each on 32 vCPUs (AMD EPYC, Intel Xeon).", "rev-vdW-DF2 single point on a slab in our DFT code, with a search for lower electronic states (220 atoms): 237 s on 16 vCPUs (Intel Xeon).", "rev-vdW-DF2 force constants of an adsorbate by finite differences in our DFT code, 3 runs (234 atoms): 1,903 to 2,051 s each on 16 vCPUs (AMD EPYC, Intel Xeon)."]}